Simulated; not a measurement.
{"formula": "Sc4CuGaAl2", "space_group": "R-3m", "property": "electric field gradients and quadrupole couplings", "method": {"name": "r²SCAN", "program": "dft", "known_error": "In our tests on 74 crystals, 83 quadrupole couplings of various elements lay typically 10% from the measured ones, and within 25% four times in five, though small ones can be far off."}, "notes": ["The gradients are for atoms at rest. Vzz is the tensor's principal value of largest size. A coupling is the size of eQVzz/h, for the isotope's tabulated quadrupole moment Q (Stone, IAEA, INDC(NDS)-0833, 2021). A site's number counts its element's sites in the structure's order."], "caution": "Some of these results are doubtful; see the notes after them.", "structure": {"cell": {"a": 4.723, "c": 23.199}, "sites": [["Sc", "6c", 0, 0, 0.1233], ["Sc", "6c", 0, 0, 0.3735], ["Cu", "3a", 0, 0, 0], ["Ga", "3b", 0, 0, 0.5], ["Al", "6c", 0, 0, 0.2511]], "relaxed_in": "r²SCAN", "starting_structure": "a calculated one from the Alexandria database"}, "values": {"sites": {"Sc1": {"Vzz_1e21_V_per_m2": -0.84, "asymmetry": 0.0, "isotope": "45Sc", "quadrupole_coupling_size_MHz": 4.49, "highest_NQR_line_MHz": 0.963}, "Sc2": {"Vzz_1e21_V_per_m2": 0.96, "asymmetry": 0.0, "isotope": "45Sc", "quadrupole_coupling_size_MHz": 5.09, "highest_NQR_line_MHz": 1.09}, "Cu": {"Vzz_1e21_V_per_m2": 0.28, "asymmetry": 0.0, "Vzz_axis": "along c (towards a neighbouring Sc)", "isotope": "63Cu", "quadrupole_coupling_size_MHz": 1.47, "highest_NQR_line_MHz": 0.736}, "Ga": {"Vzz_1e21_V_per_m2": -0.5, "asymmetry": 0.0, "isotope": "69Ga", "quadrupole_coupling_size_MHz": 2.08, "highest_NQR_line_MHz": 1.04}, "Al": {"Vzz_1e21_V_per_m2": 0.21, "asymmetry": 0.0, "isotope": "27Al", "quadrupole_coupling_size_MHz": 0.749, "highest_NQR_line_MHz": 0.225}}}, "ground_state": {"method": "r²SCAN", "program": "dft", "energy_above_hull_meV_per_atom": 73, "magnetic_order": "none"}, "notes_on_the_results": {"notes": ["By Löwdin's projections, Cu's d orbitals hold 9.69 electrons, and dxy + dx²−y² − (dxz + dyz)/2 − dz² is 0.00, with z along the axis of Vzz. These counts move charge from anions to cations, so they compare only between sites with like neighbours, and to about 0.03 electron. A positive imbalance makes Vzz more positive, but uneven p orbitals, which aren't counted, often outweigh it.", "At Sc1, Sc2, Ga and Al, a coarser mesh of k-points may change the gradient by up to a quarter, or by 0.04 × 10²¹ V/m² where it is small."]}, "run_times": {"this_property": ["r²SCAN single point with electric field gradients, 2 runs (8 atoms): 10 s (1,372 k-points) and 15 s (2,916 k-points) on 16 vCPUs (AMD EPYC).", "r²SCAN single point (8 atoms, 784 k-points): 24 s on 4 vCPUs (AMD EPYC).", "Together these used 8.3 vCPU-minutes."]}}